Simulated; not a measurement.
{"formula": "Cu2Al", "space_group": "Cmcm", "property": "Bader charges", "method": {"name": "r²SCAN, with Bader's analysis of the density", "program": "our DFT code", "known_error": "In our tests on over 100 crystals, our DFT code's and VASP's mean charges of an element differed by 0.01 e in the median, and by about 0.3 e at most, in perchlorates, where our DFT code's match a calculation with all the electrons."}, "notes": ["Sites are numbered by element in the order of the structure's list, and are given only where an element's atoms differ by 0.05 e or more.", "A Bader charge is not an oxidation state: in a salt it's usually smaller, and in an alloy it also counts how the atoms share the space.", "Our own script averages the atoms' charges, and gives any maximum of the density on a bond between two like atoms of a non-metal or metalloid to those atoms.", "Electrons between the atoms, as in an electride, count as an atom's unless the density has a maximum there."], "caution": "The crystal's structure or ground state is in some doubt; see the notes after the results.", "values": {"mean_charges_e": {"Cu": -0.78, "Al": 1.56}, "charges_of_unlike_sites_e": {"Cu1": -1.08, "Cu2": -0.48}, "mean_basin_volumes_Å3": {"Cu": 14.8, "Al": 7.5}}, "structure": {"cell": {"a": 2.842, "b": 12.664, "c": 4.12}, "sites": [["Cu", "4c", 0, 0.0661, 0.25], ["Cu", "4c", 0, 0.7313, 0.25], ["Al", "4c", 0, 0.399, 0.25]], "relaxed_in": "r²SCAN", "starting_structure": "a calculated one from the Alexandria database"}, "ground_state": {"method": "r²SCAN", "program": "our DFT code", "energy_above_hull_meV_per_atom": 14, "magnetic_order": "none"}, "notes_on_the_results": {"notes": ["The remaining notes are on the crystal's structure and ground state.", "The crystal's relaxation moved far from the starting structure.", "Another structure of this formula, one built by analogy with a form of Ag₂Al, in space group Cmcm too but with its atoms arranged differently, lies 6 meV per atom below the crystal."]}, "run_times": {"this_property": ["Our DFT code, r²SCAN single point with Bader charges (6 atoms, 1,296 k-points): 32 s on 4 vCPUs (Intel Xeon)."]}}